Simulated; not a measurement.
{"formula": "K5PaSe5", "space_group": "C2/m", "property": "refractive index and optical absorption", "method": {"name": "r²SCAN+rVV10 by independent particles, moved to HSE06's gap, without excitons, local fields, phonons or spin–orbit coupling", "program": "dft", "known_error": "In our tests on 54 crystals with direct gaps over 1.2 eV, it missed the refractive index measured below the gap by 3% on average, while Abbe numbers were about a quarter too high, and absorption near the edge was often only half the measured."}, "notes": ["If p, d or f levels of Pa form a band edge, spin–orbit coupling mixes them, which can brighten a weak or forbidden transition, though not one that parity forbids, and can shrink the spread between polarisations. r²SCAN+rVV10 misplaces the f levels of Pa, so the transitions from or to them are unreliable.", "The onsets share the error of HSE06's gap. In our three tests on gaps that end in an empty f level, HSE06 without spin–orbit coupling lay 0 to 1.1 eV above the measured optical gap.", "Coordinates of k are in the reciprocal axes of the conventional cell.", "The remaining notes are on the crystal's structure and ground state.", "Few compounds of Pa have been made, so a missing competing phase is likelier than usual.", "The gap in r²SCAN+rVV10 is typically 20 to 30% too narrow, by our tests.", "With spin–orbit coupling a gap in r²SCAN+rVV10 is usually too narrow, so it needn't be nearer the real one than the gap without."], "caution": "Some of these results are doubtful; see the notes after them.", "values": {"refractive_index_at_long_wavelengths": 2.07, "electronic_permittivity": 4.29, "refractive_index_at_589_nm": 2.26, "refractive_index_at_589_nm_by_polarisation": {"at 4° from a": 2.2, "nearly perpendicular to the ab plane": 2.23, "along b": 2.34}, "birefringence_at_long_wavelengths": 0.031, "birefringence_at_589_nm": 0.133, "abbe_number": null, "onset_of_direct_absorption_at_1_per_μm_eV": 2.69, "onset_above_band_gap_eV": 0.03, "onset_of_direct_absorption_at_10_per_μm_eV": 2.73, "direct_absorption_at_589_nm_per_μm": 0, "efficiency_of_an_ideal_solar_cell_0.5_μm_thick_by_direct_absorption_percent": 9.0}, "structure": {"cell": {"a": 14.913, "b": 6.094, "c": 8.846, "beta": 109.1}, "sites": [["K", "2a", 0, 0, 0], ["K", "4i", 0.3033, 0, 0.1825], ["K", "4i", 0.3242, 0, 0.6534], ["Pa", "2c", 0, 0, 0.5], ["Se", "2d", 0, 0.5, 0.5], ["Se", "4i", 0.1346, 0, 0.3513], ["Se", "4i", 0.1423, 0, 0.796]], "relaxed_in": "r²SCAN+rVV10", "starting_structure": "a calculated one from the Alexandria database"}, "ground_state": {"method": "r²SCAN+rVV10", "program": "dft", "energy_above_hull_meV_per_atom": 45, "magnetic_order": "none"}, "notes_on_the_results": {"notes": ["Every transition is moved up by 0.87 eV, which makes the least direct gap 2.67 eV, as in HSE06. That is also its band gap.", "The transition across r²SCAN+rVV10's least direct gap, at the zone-boundary point k = (0.5, 0.5, 0), is forbidden or nearly so: its Kane energy 2|p|²/m is under 0.01 eV. The first transition at that point whose mean Kane energy is 1 eV or more lies 2.37 eV higher. But absorption is strong just above that gap, so the transition across the least direct gap doesn't describe the edge.", "Some polarisation reaches 1 per μm at 2.68 eV, and at 2.80 eV all of them do, a spread of 0.12 eV. The first polarisation lies along b and the last at 6° from c, 90° apart.", "Up to 10 eV, the mean ε₂, smoothed by 0.1 eV, has peaks of 3.2 at 2.9 eV, 6.3 at 5.2 eV and 3.5 at 8.7 eV.", "The mean index rises by 0.2862 from 656 to 486 nm, for an Abbe number of 4.4, which doesn't count, since the crystal absorbs at or near those wavelengths.", "Sunlight (AM1.5G) offers 4.3 mA/cm² above the band gap of 2.67 eV, of which a film 500 nm thick on a mirror, with no reflection at its front, absorbs 4.1. With only the radiative loss of a perfect absorber with that gap, a film's efficiency would be 9.0%.", "Spin–orbit coupling, which is left out, narrows the least direct gap by 0.29 eV, and may move the onsets by as much."]}, "run_times": {"this_property": ["HSE06 single point with band energies (11 atoms, 30 k-points, bands at 5 k-points): 96 s on 16 vCPUs (AMD EPYC).", "r²SCAN+rVV10 single point with independent-particle optics (11 atoms, 50 k-points, 147 bands, k·p interpolation between the k-points): 42 s on 4 vCPUs (AMD EPYC).", "r²SCAN+rVV10 single point with independent-particle optics (11 atoms, 50 k-points, 1 k-point for the optics, 35 empty bands): 26 s on 4 vCPUs (AMD EPYC).", "Together these used 30 vCPU-minutes."]}}